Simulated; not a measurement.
{"formula": "MnFeF4", "space_group": "Pnc2", "property": "orbital make-up of the electronic states", "method": {"name": "r²SCAN+U (U = 1.7 eV on Mn and 2.5 eV on Fe), with Löwdin's projections of the states", "program": "our DFT code", "known_error": "In our tests on eleven compounds of Cr to Ni, VASP's U, which acts on other orbitals than our DFT code's, gave the d states 1 to 9 points more of the valence edge, in one made the lowest empty state another band's, and moved the d states' centre up by up to 0.4 eV and the anion's p down by up to 0.6 in the five where those were compared, while another choice of orbitals often changes a share by 10 to 60% of itself."}, "notes": ["Our DFT code projects the states on free atoms' orbitals, made orthogonal by Löwdin's method, and our own script averages over energy, so counts and shares are approximate.", "A shell's centre is the mean energy of the middle 80% of its filled states, over all its element's atoms, and its marks are the means around their 10% and 90% points. Its count includes its share of the bonds, so a formally empty shell has one too.", "What a shell has below the lowest energy that is counted, as in the 2s bands of N, O and F, is left out, so its count can be short.", "Energies are from the valence-band top, and states are counted down to −12 eV. A shell may have gaps between its marks, so its centre is a mean and needn't be a level. Weight in a distant band can pull a mark far out, and the centre too.", "The U lowers the filled states of the shell that it acts on and raises the empty ones, so these figures depend on its size.", "The shares of the highest filled and the lowest empty state are means over any states that are degenerate with them. Those within 0.3 eV can differ, since a flatter band nearby can outweigh that state.", "The remaining notes are on the crystal's structure and ground state.", "In our tests on five chlorides and bromides, the gap in r²SCAN with a U was up to 1.5 eV too narrow. We have tested no fluoride, whose gap may be several eV too narrow.", "r²SCAN+U can choose the wrong magnetic order, or give one to a crystal that really has none."], "caution": "Some of these results are doubtful; see the notes after them.", "structure": {"cell": {"a": 5.415, "b": 4.881, "c": 5.722}, "sites": [["Mn", "2a", 0, 0, 0], ["Fe", "2b", 0.5, 0, 0.3231], ["F", "4c", 0.1707, 0.222, 0.2804], ["F", "4c", 0.3352, 0.7326, 0.5532]], "relaxed_in": "r²SCAN+U (U = 1.7 eV on Mn and 2.5 eV on Fe)", "starting_structure": "a calculated one from the Alexandria database"}, "values": {"filled_shells": {"Mn 3d": {"electrons_per_atom": 5.1, "centre_eV": -2.6, "lower_mark_eV": -6.1, "upper_mark_eV": -1.2}, "Fe 3d": {"electrons_per_atom": 6.1, "centre_eV": -3.38, "lower_mark_eV": -6.7, "upper_mark_eV": -0.4}, "F 2p": {"electrons_per_atom": 5.7, "centre_eV": -5.44, "lower_mark_eV": -6.9, "upper_mark_eV": -3.5}}, "shares_within_0.3_eV_of_the_valence_band_top_percent": {"Fe 3d": 90, "F 2p": 7, "Mn 3d": 3, "the rest": 1}, "shares_within_0.3_eV_of_the_conduction_band_bottom_percent": {"Fe 3d": 5, "F 2p": 2, "the rest": 92}, "shares_of_the_highest_filled_state_percent": {"Fe 3d": 87, "F 2p": 9, "Mn 3d": 3}, "shares_of_the_lowest_empty_state_percent": {"Fe 3d": 2, "the rest": 97}}, "ground_state": {"method": "r²SCAN+U", "program": "our DFT code", "energy_above_hull_meV_per_atom": 16, "magnetic_order": "antiferromagnetic"}, "notes_on_the_results": {"notes": ["The rest of the states lies in shells that aren't named, such as most elements' outer s, or in no orbital, as between the atoms. At the conduction-band bottom it is so large that the named shells are a poor description. Most metals' empty p shells aren't projected on, so their neighbours' counts and shares take in part of that weight.", "The remaining notes are on the crystal's structure and ground state.", "Another structure of this formula, one built by analogy with a form of MgMnF₄, in space group P2_1/c, lies 15 meV per atom below the crystal.", "The electrons with a U may settle in several states, and this is the lowest that a search found in this cell."]}, "run_times": {"this_property": ["Our DFT code, r²SCAN+U single point with density of states (12 atoms, 5×5×5 k-mesh, 1,200-point k-mesh for the density of states, spin-polarised): 96 s on 16 vCPUs (AMD EPYC)."]}}